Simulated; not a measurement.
{"formula": "La5AgPb3", "space_group": "P6_3/mcm", "property": "magnetic moments under pressure", "method": {"name": "r²SCAN, from cells of slightly less and more volume with the shape and atoms relaxed, at 0 K", "program": "dft", "known_error": "In our tests of r²SCAN on three strongly magnetic metals, the net moment's fall with pressure was within 12% of the measured one in two of them, but three times too small in YFe₂, and in 29 crystals whose d ln m/d ln V was 1 or more, another meta-GGA found no magnetic order in half, and typically differed by a factor of two in the rest."}, "notes": ["The values leave out spin–orbit coupling.", "The remaining notes are on the crystal's structure and ground state.", "r²SCAN can give a metal moments that are too large, or that the real one lacks, and can choose the wrong order."], "structure": {"cell": {"a": 9.856, "c": 6.973}, "sites": [["La", "4d", "1/3", "2/3", 0], ["La", "6g", 0.2739, 0, 0.25], ["Ag", "2b", 0, 0, 0], ["Pb", "6g", 0.6232, 0, 0.25]], "relaxed_in": "r²SCAN", "starting_structure": "a calculated one from the Materials Project"}, "values": {"log_moment_slope_with_log_volume": 0.13, "hydrostatic_bulk_modulus_GPa": 49.2}, "ground_state": {"method": "r²SCAN", "program": "dft", "energy_above_hull_meV_per_atom": 19, "magnetic_order": "ferromagnetic"}, "notes_on_the_results": {"notes": ["With 2% less and more volume (steps of 0.02 in ln V), and the shape and atoms relaxed, in the same magnetic order, the pressure changes by +1.02 and −0.94 GPa, which is a bulk modulus of 49.2 GPa. Each 1% of volume changes a by 0.25% and c by 0.51%.", "The integral of the spin density's size, which is 0.28 μB per atom, changes by −0.26% when squeezed and by +0.26% when stretched, so d ln m/d ln V is 0.13. The net moment changes by +0.008 and −0.008 μB per formula unit."]}, "run_times": {"this_property": ["r²SCAN relaxation in a fixed cell, 5 runs (18 atoms, 175 k-points, spin-polarised): from 39 s (1 step) to 69 s (3 steps) on 16 vCPUs (AMD EPYC), summing to 4.3 min."]}}